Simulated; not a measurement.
{"formula": "CaY2BiO6", "space_group": "R3", "property": "refractive index and optical absorption", "method": {"name": "r²SCAN by independent particles, moved to HSE06's gap, without excitons, local fields, phonons or spin–orbit coupling", "program": "dft", "known_error": "We have no test on magnets, and in our tests on 54 other crystals with direct gaps over 1.2 eV, it missed the refractive index measured below the gap by 3% on average."}, "notes": ["The onsets share the error of HSE06's gap. We have no test on such magnets, and in our tests on 44 magnetic insulators of 3d metals HSE06 missed the measured gap by 0.7 eV on average.", "The remaining notes are on the crystal's structure and ground state.", "r²SCAN can choose the wrong magnetic order, or give one to a crystal that really has none."], "caution": "Some of these results are doubtful; see the notes after them.", "structure": {"cell": {"a": 5.832, "c": 15.132}, "sites": [["Ca", "3a", 0, 0, 0], ["Y", "3a", 0, 0, 0.2194], ["Y", "3a", 0, 0, 0.7198], ["Bi", "3a", 0, 0, 0.5071], ["O", "9b", 0.0399, 0.3679, 0.7813], ["O", "9b", 0.0571, 0.6802, 0.2772]], "relaxed_in": "r²SCAN", "starting_structure": "a calculated one from the Alexandria database"}, "values": {"refractive_index_at_long_wavelengths": 2.17, "electronic_permittivity": 4.73, "refractive_index_at_589_nm": 2.28, "refractive_index_at_589_nm_by_polarisation": {"across c": 2.35, "along c": 2.13}, "birefringence_at_long_wavelengths": 0.054, "birefringence_at_589_nm": 0.217, "abbe_number": null, "onset_of_direct_absorption_at_1_per_μm_eV": 1.34, "onset_above_band_gap_eV": 0.05, "onset_of_direct_absorption_at_10_per_μm_eV": 1.34, "direct_absorption_at_589_nm_per_μm": 0, "efficiency_of_an_ideal_solar_cell_0.5_μm_thick_by_direct_absorption_percent": 8.2}, "ground_state": {"method": "r²SCAN", "program": "dft", "energy_above_hull_meV_per_atom": 79, "magnetic_order": "antiferromagnetic", "kind_of_order_is_decided_in_this_method": false}, "notes_on_the_results": {"notes": ["Every transition is moved up by 0.71 eV, which makes the least direct gap 1.34 eV, as in HSE06. The band gap in HSE06 is 1.29 eV, and without phonons nothing is absorbed between the two.", "The transition across r²SCAN's least direct gap is forbidden or nearly so: its Kane energy 2|p|²/m is under 0.01 eV. No transition at that point up to 3.0 eV higher has a mean Kane energy of 1 eV. But absorption is strong just above that gap, so the transition across the least direct gap doesn't describe the edge.", "Up to 8 eV, the mean ε₂, smoothed by 0.1 eV, has peaks of 4.1 at 2.8 eV and 5.1 at 5.4 eV.", "The mean index rises by 0.3865 from 656 to 486 nm, for an Abbe number of 3.3, which doesn't count, since the crystal absorbs at or near those wavelengths.", "Sunlight (AM1.5G) offers 36.1 mA/cm² above the band gap of 1.29 eV, of which a film 500 nm thick on a mirror, with no reflection at its front, absorbs 9.3. With only the radiative loss of a perfect absorber with that gap, a film's efficiency would be 8.2%. That is as uncertain as the absorption near the edge.", "The shift exceeds the gap that it corrects, so the strength of the absorption near the edge is uncertain. Where that absorption is strong, the index is uncertain too, even at long wavelengths. In a magnet one shift for all transitions is crude, and those within an ion's own shell, which colour many such crystals, are missing. If p, d or f levels of Bi form a band edge, spin–orbit coupling mixes them, which can brighten a weak or forbidden transition, though not one that parity forbids.", "The remaining notes are on the crystal's structure and ground state.", "The magnetic order is undecided, since the lowest states are too close to rank with confidence.", "The gap depends on the order: in r²SCAN and on the same k-points, another state, with a net moment of 1.0 μB per formula unit, has a gap that is 0.35 eV narrower.", "Where a spin is spread over several atoms, as here, the gap in r²SCAN was typically about half of HSE06's in our tests.", "By the formula's charges, its Bi has a partly filled s shell, so in the real crystal those ions may split into two valences, and have no moments. In our tests the lowest forms of BaBiO₃, SrBiO₃ and BiO₂ had two Bi sites and no moments."]}, "run_times": {"this_property": ["HSE06 single point with band energies (20 atoms, 32 k-points, bands at 4 k-points, spin-polarised): 78 s on 16 vCPUs (AMD EPYC).", "r²SCAN single point with independent-particle optics (20 atoms, 196 k-points, 176 bands, k·p interpolation between the k-points, spin-polarised): 75 s on 16 vCPUs (AMD EPYC).", "r²SCAN single point with independent-particle optics (20 atoms, 196 k-points, 1 k-point for the optics, 57 empty bands, spin-polarised): 54 s on 16 vCPUs (AMD EPYC).", "Together these used 55 vCPU-minutes."]}}